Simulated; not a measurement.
{"formula": "Sb2O3", "space_group": "Pccn", "property": "point defect", "of": {"defect": "interstitial H"}, "method": {"name": "r²SCAN supercell at one k-point, searched from several starting structures in PBEsol, corrected for its size, and set against HSE06's band edges", "program": "VASP 6.6.1, with our DFT code for the band edges and the permittivity, and pydefect 0.10.1 for the correction", "known_error": "Hydrogen's levels were 0.07 eV from measured ones on average in eight semiconductors, though in wide gaps it came out deep where a shallow state is also seen; formation energies were 0.5 eV off for Schottky and Frenkel pairs, nearly all in halides, and a like calculation of neutral oxygen vacancies was 0.8 eV off."}, "notes": ["Charges from +1 to −1 were calculated, in a supercell of 80 atoms whose images lie 10.9 Å apart. There, at one mean-value k-point, away from Γ, VASP relaxed 13 defect structures with PBEsol, and then, with r²SCAN, the best at each charge that the defect held. A relaxation stops, often at its first step in the second functional, once it is predicted to gain under 4 meV more in the first or 8 meV in the second, and that gain is counted. One that runs out of steps may have up to 50 meV left. The size correction (after Kumagai and Oba) uses a static permittivity taken as 13 to over 200 by axis. In our DFT code's perturbation theory with r²SCAN a polar vibration is too near zero in frequency to fix the permittivity, and that vibration is taken as real and very soft.", "Only its likeliest places were calculated, so a lower one may have been missed. Only the nearest neighbours are listed, so longer bonds may be left out. HSE06 often makes so wide a gap too narrow, by a few tenths of an eV or, in the widest, by over 2 eV, so levels may lie further from one edge or both than is given, and one just inside the true gap may be missed. The edges' error also passes into the formation energies of charged states, and of those with a shallow or localised carrier.", "The remaining notes are on the crystal's structure and ground state.", "The gap in r²SCAN is typically 20 to 30% too narrow, by our tests."], "caution": "Some of these results are doubtful; see the notes after them.", "structure": {"cell": {"a": 5.029, "b": 12.519, "c": 5.438}, "sites": [["Sb", "8e", 0.0465, 0.1274, 0.1786], ["O", "4c", 0.25, 0.25, 0.0247], ["O", "8e", 0.152, 0.0592, 0.8567]], "relaxed_in": "r²SCAN", "starting_structure": "a measured one from the Crystallography Open Database"}, "values": {"host_band_gap_eV": 3.19, "stable_charges": [1, -1], "transition_levels": [{"charges": "+1/-1", "above_valence_band_eV": 2.23, "below_conduction_band_eV": 0.96}], "formation_energy_with_fermi_level_at_valence_band_top_eV": {"+1": -0.81, "-1": 3.65}, "formation_energy_with_fermi_level_in_mid_gap_eV": 0.78, "growth_for_these_energies": {"favours_the_defect": "most", "chemical_potentials_from_elements_at_0_K_eV": {"H": -0.71}, "in_equilibrium_with": ["H₂ gas at 1000 K and 1 bar"]}}, "ground_state": {"method": "r²SCAN", "program": "our DFT code", "energy_above_hull_meV_per_atom": 0, "magnetic_order": "none"}, "notes_on_the_results": {"notes": ["Aligned by the mean electrostatic potential, HSE06's valence-band top lies 0.38 eV below r²SCAN's, and its conduction-band bottom 0.20 eV above r²SCAN's, whose gap is 2.61 eV with the supercell's settings. These values leave out spin–orbit coupling, which hardly changes the ground state's gap. Unless it is said below, a deep level stays put while those edges move, so its depth changes by that edge's shift.", "The level (+1/−1) takes more than one electron at once (negative U), and there the charge 0 lies 0.55 eV higher with its electron self-trapped (and its self-interaction taken out).", "At a charge of +1, it has 1 O at 0.99 Å. At a charge of −1, it has 1 Sb at 1.77 Å.", "These further numbers aren't settled. The distortion that traps the electron costs 1.58 eV, so that its light would peak at 1.20 eV.", "With the Fermi level at the valence-band top, the formation energy is 1.97 eV at a charge of 0. By these runs that charge is never stable.", "H₂ is taken as no richer than at 1000 K and 1 bar, and all else is at 0 K. Steam and hydrogen's other gaseous compounds are counted only as solids at 0 K, so in a crystal that hydrogen reduces easily the true formation energy is higher. With the Fermi level less than 0.81 eV above the valence-band top its energy is below zero, so it would form until it had pushed the Fermi level back.", "Another form of this crystal is 2 meV per atom lower, so this one may be unstable to a distortion that this supercell can't hold."]}, "run_times": {"this_property": ["Our DFT code, r²SCAN single point, 2 runs (20 atoms): 15 s (36 k-points) and 28 s (120 k-points) on 4 vCPUs (AMD EPYC).", "Our DFT code, HSE06 single point (20 atoms, 36 k-points): 77 s on 16 vCPUs (AMD EPYC).", "Our DFT code, r²SCAN single point with band energies (20 atoms, 64 k-points, bands at 4 k-points): 23 s on 4 vCPUs (AMD EPYC).", "Our DFT code, r²SCAN DFPT Γ-point phonons, permittivity and Born charges with their ground state (20 atoms, 48 k-points, further k-points of its own for the field's response): 67 s on 16 vCPUs (AMD EPYC).", "Our DFT code, r²SCAN DFPT Γ-point phonons with their ground state (20 atoms, 160 k-points): 1.9 min on 16 vCPUs (AMD EPYC).", "pydefect, finite-size charge corrections, 19 runs: 2 to 4 s each on 4 vCPUs (Intel Xeon), summing to 57 s.", "Its runs, timed or not, include those on the perfect crystal, and any on an element, but not those behind its hull of competing phases."]}}